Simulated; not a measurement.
{"formula": "Ca3Al2O6", "space_group": "I4/mmm", "property": "self-trapping of a carrier as a small polaron", "of": {"carrier": "electron"}, "method": {"name": "r²SCAN supercell at one k-point, searched from several distortions in PBEsol, with the carrier's self-interaction avoided by taking its energy from an orbital of the distorted, neutral cell and its forces from a run with a twentieth of it, and corrected for the cell's size", "program": "VASP 6.6.1, with our DFT code for the permittivities, and pydefect 0.10.1 for the correction", "known_error": "In 34 cases in oxides and halides, of which only three were free holes, it agreed with measurement on whether a carrier traps itself."}, "notes": ["The remaining notes are on the crystal's structure and ground state.", "The gap in r²SCAN is typically 20 to 30% too narrow, by our tests."], "caution": "Some of these results are doubtful; see the notes after them.", "values": {"trapping_energy_eV": null}, "structure": {"cell": {"a": 3.655, "c": 18.892}, "sites": [["Ca", "2a", 0, 0, 0], ["Ca", "4e", 0, 0, 0.1829], ["Al", "4e", 0, 0, 0.3975], ["O", "4e", 0, 0, 0.3031], ["O", "8g", 0, 0.5, 0.0832]], "relaxed_in": "r²SCAN", "starting_structure": "a calculated one from the Open Quantum Materials Database"}, "ground_state": {"method": "r²SCAN", "program": "our DFT code", "energy_above_hull_meV_per_atom": 42, "magnetic_order": "none"}, "notes_on_the_results": {"notes": ["The supercell has 99 atoms, and its images lie 11.0 Å apart. In that cell, at one mean-value k-point, away from Γ, VASP relaxed three starting distortions with PBEsol, and then with r²SCAN the lowest that stayed localised. In r²SCAN, at that k-point, the undistorted cell's lowest empty orbital is 55% on Ca, 34% on O and 11% on Al, counting only what lies within spheres about the atoms, which would miss much of it if it is s-like. The electron's level is the energy of the lowest empty orbital of the distorted, neutral cell.", "Self-trapping energy: not settled, since from one starting structure its level reached the other band edge, which a semilocal gap puts too near, and the method can't follow it there.", "In the lowest structure in r²SCAN where the electron hasn't spread right through the cell, it gains 0.06 eV over a free one at the conduction-band bottom. That is only for information, and lacks the correction for the cell's size, which would probably raise it."]}, "run_times": {"this_property": ["Our DFT code, r²SCAN single point (11 atoms, 100 k-points): 6 s on 4 vCPUs (Intel Xeon Platinum 8488C).", "Our DFT code, r²SCAN DFPT Γ-point phonons, permittivity and Born charges with their ground state (11 atoms, 100 k-points, further k-points of its own for the field's response): 15 s on 16 vCPUs (AMD EPYC).", "pydefect, finite-size charge corrections: 3 s on 4 vCPUs (AMD EPYC)."]}}